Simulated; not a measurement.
{"material": "amorphous Hf₅₃Zr₂₆Al₁₃Ba₈ oxynitride with 28% N", "nominal_atomic_percent": {"Al": 4.95, "Ba": 3.05, "Hf": 20.17, "N": 17.34, "O": 44.59, "Zr": 9.9}, "how_its_cells_were_made": "The learned potential PET-MAD-S 1.6 cooled 6 melts of about 99 atoms (starting temperature 4400 to 4500 K) at 97 to 99 K/ps, with its pressure corrected to DFT's, to 45% of their starting temperature, and then to 300 K in a few ps. VASP, in r²SCAN+rVV10 without spin, then relaxed each glass's atoms and volume at 0 K. Springs kept the hot anions from pairing. So fast a quench leaves more disorder than a real glass has, and the composition may really crystallise or unmix.", "cell": "Number 1 of 6. One cell's values scatter about the glass's.", "atoms_in_the_cell": {"Al": 5, "Ba": 3, "Hf": 20, "N": 17, "O": 45, "Zr": 10}, "structure": {"method": "A learned potential's quench, last relaxed in r²SCAN+rVV10 by our DFT code.", "cubic_cell_side_angstrom": 10.902, "positions_angstrom": {"Al": [[0.52, 0.49, 3.08], [9.05, 0.98, 0.7], [10.71, 3.01, 2.01], [3.55, 8.65, 6.88], [5.13, 4.72, 3.57]], "Ba": [[5.6, 8.06, 9.25], [6.05, 1.71, 2.33], [4.27, 4.59, 6.87]], "Hf": [[9.24, 7.12, 9.63], [6.22, 2.02, 9.39], [7.96, 4.75, 3.98], [1.04, 8.26, 4.05], [4.14, 7.56, 1.79], [0.26, 4.52, 4.82], [6.11, 10.74, 6.14], [2.86, 2.22, 4.27], [2.09, 8.22, 10.27], [10.06, 9.43, 1.56], [3.41, 2.91, 10.32], [3.13, 0.12, 0.81], [7.24, 7.79, 2.05], [8.56, 1.94, 6.44], [10.08, 6.19, 2.12], [5.93, 7.54, 5.31], [2.59, 4.94, 2.11], [3.36, 10.18, 4.15], [0.82, 3.08, 7.69], [8.48, 10.6, 4.05]], "N": [[1.38, 10.54, 4.5], [7.21, 1.06, 4.92], [3.63, 0.69, 2.74], [9.6, 0.66, 2.48], [3.97, 3.83, 1.2], [0.48, 7.13, 9.59], [10.14, 2.43, 0.31], [8.41, 6.71, 3.36], [10.89, 8.42, 5.91], [7.44, 9.14, 5.41], [10.49, 1.35, 8.19], [2.6, 6.49, 0.58], [9.74, 4.16, 3.13], [9.93, 10.5, 10.71], [4.62, 1.21, 10.51], [6.57, 4.36, 2.49], [5.88, 6.85, 0.75]], "O": [[2.19, 1.8, 8.76], [10.4, 9.51, 8.14], [5.19, 1.94, 7.62], [7.16, 3.31, 0.02], [3.97, 5.96, 3.09], [0.54, 6.29, 3.76], [7.75, 3.74, 5.79], [9.74, 5.43, 0.14], [1.17, 5.2, 6.63], [7.93, 5.64, 9.2], [10.46, 4.37, 8.76], [0.41, 7.83, 1.84], [4.68, 9.22, 5.41], [10.33, 3.15, 6.15], [8.98, 7.71, 0.83], [1.06, 10.42, 1.7], [9.74, 0.49, 5.5], [2.0, 1.79, 0.41], [2.25, 2.41, 6.25], [4.8, 7.26, 6.94], [2.75, 7.9, 8.43], [4.74, 10.07, 7.75], [9.93, 9.02, 3.7], [2.36, 7.75, 5.76], [5.62, 8.06, 3.22], [9.52, 5.59, 5.44], [2.87, 8.54, 3.11], [4.13, 0.78, 5.46], [1.89, 10.23, 10.1], [2.31, 10.14, 7.02], [7.44, 6.65, 6.49], [1.0, 2.18, 3.1], [0.76, 4.5, 1.38], [7.71, 0.9, 10.39], [2.11, 4.16, 4.0], [8.01, 8.67, 9.29], [5.1, 3.85, 9.55], [7.77, 9.72, 2.2], [2.17, 4.24, 9.15], [5.89, 5.56, 4.87], [9.72, 6.83, 7.61], [3.83, 9.07, 0.44], [7.47, 0.51, 7.63], [8.03, 3.11, 8.26], [4.53, 3.23, 4.23]], "Zr": [[0.92, 5.3, 10.32], [5.8, 4.77, 0.59], [9.03, 7.67, 5.43], [8.53, 5.09, 7.24], [3.5, 0.85, 7.49], [0.58, 0.89, 10.04], [8.85, 10.45, 8.93], [8.94, 3.69, 10.06], [0.35, 10.43, 6.52], [0.93, 7.14, 7.29]]}}, "density": {"method": "The volume that VASP's r²SCAN+rVV10 gave after the learned potential's quench.", "known_error": "It was 4% from the measured density (root mean square) in 45 oxide glasses and dense films.", "g_per_cm3": 7.67}, "thermal_conductivity": {"method": "Calculated by the harmonic theory of Allen and Feldman, in r²SCAN+rVV10 without spin, by our plane-wave PAW DFT code. That relaxed the cell's atoms again at its volume, to 0.003 eV/Å, and found its force constants by perturbation theory, at 500 eV and Γ. They were interpolated to 4×4×4 wavevectors, with the long-ranged forces of the Born charges. A mode's diffusivity sums its couplings to the others by the heat flux, and we gave that sum's delta function a Gaussian's standard deviation of 1.2 meV, which is four spacings of the lower half of the modes. The modes have Bose–Einstein statistics, and the structure is frozen at every temperature. Anharmonicity, the long free paths of sound waves, any electrons' heat and a film's interfaces are left out.", "known_error": "It usually reads low, and it failed its check on films. For about 55 bulk oxide glasses at room temperature, it gave a median 0.8 of the measured value, and 0.65 to 1.1 for eight in ten. About a quarter of those were measured as diffusivities, which we multiplied by our own heat capacities. For 19 oxide and nitride films the median was 0.8 too, but that range was 0.5 to 1.6, and it predicted the changes between one laboratory's films no better than assuming none. In–Zn and In–Ga–Zn oxides read 0.45 to 0.75, and no oxide of Hf or Zr could be checked. Other temperatures are nearly unchecked, and the cold values can be much lower still, as Si₃N₄'s was at 100 K.", "at_300_k_w_per_m_k": 0.784, "along_x_y_and_z_at_300_k_w_per_m_k": [0.758, 0.834, 0.761], "by_temperature_w_per_m_k": {"100 K": 0.384, "150 K": 0.532, "200 K": 0.644, "250 K": 0.726, "300 K": 0.784, "400 K": 0.857, "500 K": 0.898, "600 K": 0.922}}, "dielectric_response": {"method": "Perturbation theory in r²SCAN+rVV10 by our DFT code, on a shifted 2×2×2 mesh, with the ions' part from the harmonic modes at Γ. One soft mode can dominate that part in a cell.", "known_error": "These weren't themselves checked against measurements. In 356 oxide cells both constants were a median 2% above those of a method in VASP, whose static constant erred by about 25% against measured oxides. That one was 1.6 to 1.8 times too high for five of nine films with much La or Zr, and only 0.4 to 0.6 of the four highest measured constants, those of Nb₂O₅, SrTa₂O₆, LaLuO₃ and a bismuth borate.", "electronic_dielectric_constant": 5.04, "static_dielectric_constant": 25.7, "mean_born_charges_e": {"Al": 2.91, "Ba": 2.92, "Hf": 4.8, "N": -3.05, "O": -2.58, "Zr": 4.88}}, "run_times": ["r²SCAN+rVV10 relaxation, perturbation theory with a field and Allen–Feldman sums in our DFT code (100 atoms): 1,532 s on 16 vCPUs (Intel Xeon)."]}